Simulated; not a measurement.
{"formula": "SrAg2GeSe2S2", "space_group": "C2", "property": "Bader charges", "method": {"name": "r²SCAN, with Bader's analysis of the density", "program": "our DFT code", "known_error": "In our tests on over 100 crystals, our DFT code's and VASP's mean charges of an element differed by 0.01 e in the median, and by about 0.3 e at most, in perchlorates, where our DFT code's match a calculation with all the electrons."}, "notes": ["A Bader charge is not an oxidation state: in a salt it's usually smaller, and in an alloy it also counts how the atoms share the space.", "Our own script averages the atoms' charges, and gives any maximum of the density on a bond between two like atoms of a non-metal or metalloid to those atoms.", "The remaining notes are on the crystal's structure and ground state.", "r²SCAN puts Cu's and Ag's filled d levels too high, so such a compound's gap is typically 0.6 to 1.1 eV too narrow, and can close."], "values": {"mean_charges_e": {"Ag": 0.34, "Sr": 1.59, "Ge": 1.23, "Se": -0.8, "S": -0.95}, "mean_basin_volumes_Å3": {"Ag": 21.4, "Sr": 20.2, "Ge": 13.6, "Se": 30.5, "S": 27.9}}, "structure": {"cell": {"a": 9.844, "b": 7.836, "c": 6.949, "beta": 133.79}, "sites": [["Ag", "2a", 0, 0, 0], ["Ag", "2a", 0, 0.3831, 0], ["Sr", "2b", 0, 0.6767, 0.5], ["Ge", "2b", 0, 0.1652, 0.5], ["Se", "4c", 0.1954, 0.3387, 0.885], ["S", "4c", 0.1822, 0.0056, 0.4912]], "relaxed_in": "r²SCAN", "starting_structure": "a calculated one from the Open Quantum Materials Database"}, "ground_state": {"method": "r²SCAN", "program": "our DFT code", "energy_above_hull_meV_per_atom": 8, "magnetic_order": "none"}, "run_times": {"this_property": ["Our DFT code, r²SCAN single point with Bader charges (8 atoms, 192 k-points): 28 s on 4 vCPUs (AMD EPYC)."]}}